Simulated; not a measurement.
{"material": "amorphous SiO₂/largely crystalline HfO₂ with an oxide layer of U, at 10.9×10¹⁴ cations/cm²", "family": "thinner and thicker dipole layers between amorphous silica and largely crystalline hafnia", "design": {"dopant": "U", "codopant": null, "share": 50, "cations": 12}, "added_cations_1e14_per_cm2": {"U": 10.88}, "method": "Learned potentials made this structure. NEP89 quenched the two films, and PET-MAD relaxed them, and then, with every mass set to 25 u, melted the middle of the stack at 5000 K, held it at 3200 K for 4.5 ps, cooled it to 1400 K in 9 ps and then to 100 K, and relaxed it. r²SCAN at 500 eV (PAW, Γ point, dipole correction) then relaxed it for up to 12 steps, towards 0.12 eV/Å. Atoms tagged 0 stayed where the potentials put them, and those tagged 2 moved as one body. The undoped stacks' and crystalline oxides' values were calculated beforehand in the DFT code, with the same PAW files. A threshold shift is the vacuum step of a blank, which is the same stack with a layer of HfO₂, less this stack's. The blank's layer has as many cations as this one. What HSE06 adds to the blank is taken from a blank with eight. No cell was tested for whether bonds still join the silica to the hafnia.", "check_against_measurements": "At this dose the method failed its check. With La, Al and Y, mean shifts from the blank were 0.37 V off, where predicting no shift gives 0.29, though the three came out in the measured order. From the stack with no layer, which wasn't the check's zero, they were 0.20 V off. The measured values were interpolated or scaled from other doses, and the other elements and quantities are unchecked at this one. No measured shift was compared for U.", "limits": "There is no silicon channel, gate metal or fixed charge, and the layer was put at the interface by hand. The potentials have no explicit long-range electrostatics. PET-MAD's energies favour large dipoles more than r²SCAN's do, so it probably exaggerates differences between layers. The slab's free faces can set its gap. The melt's height is fixed by an assumed volume for each oxide, which the added thickness mostly repeats.", "note": "This is one small glass. Its step scatters from glass to glass by 0.6 to 1.2 V, depending on the layer, so only the mean of many is a prediction. A state's shares are as the DFT code divides it among the atoms, and another division would give other shares.", "zero_of_the_shifts": "The blank only adds HfO₂ to HfO₂, which should shift nothing, yet its vacuum step lies 0.41 ± 0.05 V from that of the stack with no layer, for an unknown cause. So the zero of these shifts is unsure by about that much, and those from the blank were mostly more negative than the measured ones. This layer's mean shift is negative from the blank and positive from the stack with no layer, so the calculation doesn't show which way it moves a threshold.", "threshold_shift_of_all_cells_V": {"mean": -0.301, "standard_error": 0.068, "cells": 117, "mean_from_the_stack_with_no_layer": 0.096}, "r2SCAN": {"vacuum_step_hafnia_less_silica_eV": -1.009, "slab_gap_eV": 1.054, "highest_filled_state_shares": {"O": 0.94, "Si": 0.0, "Hf": 0.06, "U": 0.0}, "lowest_empty_state_shares": {"O": 0.09, "Si": 0.0, "Hf": 0.0, "U": 0.9}, "threshold_shift_V": -0.875, "largest_force_left_eV_per_angstrom": 0.099, "dopants": {"U": {"effective_coordination_number": 4.06, "oxygen_bond_angstrom": 1.975, "share_of_its_oxygens_on_Si": 0.18, "share_of_its_oxygens_on_Hf": 0.33}}, "Si_O_Si_bridges": 44, "oxygens_on_one_Si": 8, "O_O_bonds": 0}, "structure_from_the_learned_potentials": {"cell_angstrom": [10.5, 10.5, 33.0], "elements": "O O O Si O O O Si Si Si O O O O Si O O O O O O O O O O Si Si O O O Si Si O Si O O Si O O O Si Si Si O Si O O Si O O O O O O O O Si O Si O O Si Si O Si O Si Si O Si O O O Hf O O Hf O O Hf O O O Hf O O Hf Hf Hf O O Hf Hf O O O Hf Hf O O O O O O O Hf O Hf Hf Hf O O O O O O O Hf O O Hf O O Hf O Hf O O O Hf Hf O Hf O O O O O O O O Hf Hf O O U O U O O O O U O O O O O U O O U O O O U O O O O U O O O O U O O O O O O U U O U U O O O O O", "tags": "100111011010110110000010100110101110001000001010011100100010110000110111221221111112122221112211212222122111121212221111221121111111212112222121111111111111111111111111111111111111111111111111", "positions_angstrom": [[5.955, 9.387, 19.361], [8.244, 7.063, 5.299], [1.873, 1.411, 7.118], [0.582, 1.358, 12.088], [4.875, 10.114, 14.679], [2.445, 6.31, 10.285], [1.326, 9.439, 7.387], [7.189, 6.028, 11.186], [0.103, 3.019, 9.551], [7.905, 9.722, 8.594], [2.598, 7.063, 15.189], [9.821, 8.393, 6.577], [1.14, 6.859, 12.525], [3.132, 1.512, 14.374], [4.308, 3.884, 6.507], [1.179, 10.361, 11.774], [4.558, 8.159, 17.054], [9.495, 9.501, 8.924], [7.973, 9.884, 5.384], [5.726, 4.216, 5.784], [7.394, 2.097, 5.651], [3.8, 10.243, 7.612], [6.766, 7.585, 11.193], [7.485, 3.846, 7.7], [7.374, 5.68, 9.6], [7.238, 3.66, 6.088], [0.405, 1.994, 6.867], [10.327, 2.068, 10.838], [6.02, 5.089, 11.842], [1.698, 5.361, 7.854], [5.745, 9.082, 13.842], [2.68, 9.256, 8.235], [1.725, 3.38, 9.408], [2.673, 9.894, 11.353], [5.927, 9.694, 12.356], [7.784, 0.582, 7.714], [1.443, 4.853, 6.324], [3.001, 4.612, 5.813], [3.975, 4.066, 10.56], [8.394, 4.509, 5.309], [8.338, 4.94, 8.558], [3.43, 1.327, 7.508], [1.965, 6.646, 8.793], [0.536, 7.417, 8.85], [7.112, 9.144, 11.405], [4.382, 4.26, 8.111], [9.553, 4.266, 9.484], [0.031, 8.687, 7.98], [7.431, 8.528, 7.556], [2.569, 9.752, 9.754], [3.659, 0.585, 11.916], [7.208, 8.923, 14.54], [0.649, 3.451, 6.231], [0.347, 5.81, 5.52], [7.062, 9.838, 9.943], [4.195, 2.248, 6.42], [9.213, 5.822, 5.835], [9.158, 5.789, 7.462], [4.514, 4.539, 11.97], [9.852, 1.128, 5.987], [3.225, 8.442, 19.567], [3.31, 1.914, 12.824], [8.248, 0.815, 6.16], [3.086, 7.684, 8.174], [8.273, 8.459, 6.14], [10.147, 2.132, 8.263], [2.561, 6.859, 11.826], [3.386, 3.456, 9.239], [3.798, 1.894, 8.98], [3.878, 0.587, 15.428], [5.045, 7.651, 13.888], [3.106, 8.408, 11.871], [9.038, 1.029, 25.425], [5.114, 9.866, 26.126], [7.137, 6.933, 24.768], [3.84, 2.723, 27.324], [5.314, 6.186, 25.813], [2.671, 2.48, 23.333], [9.443, 7.919, 24.987], [1.717, 4.377, 23.474], [8.88, 4.249, 21.309], [3.034, 3.186, 20.235], [8.52, 4.165, 14.68], [2.734, 7.748, 27.07], [0.993, 3.288, 15.11], [0.946, 4.399, 25.63], [5.208, 2.653, 25.783], [7.668, 0.986, 26.962], [0.276, 6.395, 25.613], [1.064, 10.374, 18.567], [5.424, 2.333, 23.674], [1.716, 0.722, 22.983], [2.494, 4.402, 26.933], [3.295, 9.703, 27.518], [4.354, 5.016, 18.907], [8.742, 3.72, 25.094], [10.375, 2.597, 25.89], [9.409, 10.116, 21.714], [5.913, 8.134, 26.615], [6.762, 5.974, 27.311], [3.7, 4.306, 25.288], [6.228, 4.372, 25.406], [0.081, 2.345, 19.153], [8.628, 9.507, 26.924], [1.039, 8.344, 26.16], [4.564, 9.925, 20.641], [7.617, 9.489, 22.384], [6.623, 0.63, 23.292], [9.028, 3.407, 23.127], [7.889, 7.608, 26.485], [9.582, 7.601, 14.129], [9.036, 2.656, 27.443], [2.71, 10.162, 16.152], [1.363, 2.732, 27.496], [1.464, 6.157, 27.374], [1.018, 0.74, 25.955], [3.458, 4.581, 22.34], [6.468, 7.751, 23.041], [1.343, 4.82, 18.5], [3.112, 0.857, 21.39], [10.125, 9.836, 25.362], [3.767, 7.776, 25.412], [10.092, 8.295, 21.588], [4.303, 2.576, 22.059], [6.051, 0.043, 27.701], [9.726, 4.187, 19.406], [4.949, 6.568, 23.684], [3.462, 4.408, 16.314], [6.249, 3.625, 16.456], [3.258, 7.663, 23.325], [1.911, 1.475, 19.676], [8.52, 5.879, 12.037], [7.8, 4.3, 26.809], [6.643, 6.793, 18.76], [6.331, 0.925, 25.397], [5.588, 0.866, 21.601], [2.402, 2.462, 17.768], [6.561, 2.738, 27.292], [9.192, 6.032, 26.821], [3.717, 0.927, 25.448], [3.919, 6.014, 27.332], [9.689, 6.381, 21.666], [2.593, 1.122, 27.094], [9.799, 9.492, 16.011], [10.108, 5.353, 23.459], [10.036, 5.873, 13.523], [5.942, 3.694, 21.436], [8.967, 9.984, 14.208], [8.236, 6.958, 16.569], [0.111, 4.337, 12.861], [7.682, 4.258, 19.066], [10.173, 1.021, 13.387], [4.263, 6.493, 15.454], [5.504, 2.514, 19.013], [10.406, 10.304, 23.478], [4.747, 8.532, 22.012], [5.084, 6.162, 20.997], [7.927, 1.115, 14.79], [9.546, 0.509, 18.014], [9.551, 4.17, 17.35], [7.896, 1.876, 17.615], [8.146, 2.95, 16.03], [8.483, 9.528, 12.2], [1.302, 7.656, 17.643], [1.875, 6.343, 24.115], [2.862, 9.211, 17.895], [3.579, 5.76, 12.557], [4.364, 3.171, 12.853], [7.213, 9.983, 17.016], [4.684, 1.403, 16.526], [4.543, 3.2, 17.629], [9.848, 6.162, 19.633], [5.92, 6.058, 15.905], [7.693, 6.608, 21.794], [1.03, 4.683, 21.424], [6.78, 8.4, 17.779], [0.338, 5.848, 15.825], [0.642, 0.811, 21.254], [10.135, 1.54, 16.551], [2.48, 6.9, 21.442], [1.843, 2.36, 12.339], [5.875, 9.409, 24.208], [2.848, 5.268, 20.466], [1.208, 3.954, 16.745], [2.538, 9.504, 23.416], [9.992, 7.266, 17.114], [6.457, 5.162, 20.242], [8.843, 0.205, 19.759], [8.318, 1.576, 22.672], [3.58, 0.38, 18.957], [9.041, 8.595, 18.325], [0.276, 2.673, 23.702]]}, "structure_after_r2SCAN": {"cell_angstrom": [10.5, 10.5, 33.0], "elements": "O O O Si O O O Si Si Si O O O O Si O O O O O O O O O O Si Si O O O Si Si O Si O O Si O O O Si Si Si O Si O O Si O O O O O O O O Si O Si O O Si Si O Si O Si Si O Si O O O Hf O O Hf O O Hf O O O Hf O O Hf Hf Hf O O Hf Hf O O O Hf Hf O O O O O O O Hf O Hf Hf Hf O O O O O O O Hf O O Hf O O Hf O Hf O O O Hf Hf O Hf O O O O O O O O Hf Hf O O U O U O O O O U O O O O O U O O U O O O U O O O O U O O O O U O O O O O O U U O U U O O O O O", "tags": "100111011010110110000010100110101110001000001010011100100010110000110111221221111112122221112211212222122111121212221111221121111111212112222121111111111111111111111111111111111111111111111111", "positions_angstrom": [[5.791, 9.405, 19.509], [8.244, 7.063, 5.299], [1.873, 1.411, 7.118], [0.553, 1.376, 12.098], [4.807, 10.101, 14.752], [2.414, 6.312, 10.297], [1.326, 9.439, 7.387], [7.2, 5.988, 11.219], [0.102, 3.023, 9.546], [7.905, 9.722, 8.594], [2.52, 6.998, 15.197], [9.821, 8.393, 6.577], [1.112, 6.748, 12.568], [3.104, 1.495, 14.404], [4.308, 3.884, 6.507], [1.146, 10.379, 11.78], [4.372, 8.168, 17.175], [9.495, 9.501, 8.924], [7.973, 9.884, 5.384], [5.726, 4.216, 5.784], [7.394, 2.097, 5.651], [3.8, 10.243, 7.612], [6.837, 7.559, 11.272], [7.485, 3.846, 7.7], [7.396, 5.672, 9.632], [7.238, 3.66, 6.088], [0.405, 1.994, 6.867], [10.311, 2.096, 10.853], [6.011, 5.068, 11.858], [1.698, 5.361, 7.854], [5.698, 9.087, 13.905], [2.68, 9.256, 8.235], [1.724, 3.38, 9.414], [2.635, 9.887, 11.365], [5.874, 9.635, 12.39], [7.784, 0.582, 7.714], [1.443, 4.853, 6.324], [3.001, 4.612, 5.813], [3.966, 4.06, 10.563], [8.394, 4.509, 5.309], [8.338, 4.94, 8.558], [3.43, 1.327, 7.508], [1.965, 6.646, 8.793], [0.536, 7.417, 8.85], [7.092, 9.133, 11.445], [4.382, 4.26, 8.111], [9.558, 4.27, 9.477], [0.031, 8.687, 7.98], [7.431, 8.528, 7.556], [2.558, 9.74, 9.766], [3.625, 0.572, 11.945], [7.177, 9.019, 14.598], [0.649, 3.451, 6.231], [0.347, 5.81, 5.52], [7.082, 9.806, 9.972], [4.195, 2.248, 6.42], [9.213, 5.822, 5.835], [9.158, 5.789, 7.462], [4.499, 4.527, 11.976], [9.852, 1.128, 5.987], [3.082, 8.427, 19.664], [3.281, 1.903, 12.855], [8.248, 0.815, 6.16], [3.086, 7.684, 8.174], [8.273, 8.459, 6.14], [10.147, 2.132, 8.263], [2.526, 6.833, 11.841], [3.386, 3.453, 9.236], [3.798, 1.894, 8.98], [3.775, 0.554, 15.497], [5.036, 7.633, 14.038], [3.02, 8.398, 11.92], [8.78, 1.035, 25.639], [4.856, 9.872, 26.34], [6.896, 6.933, 24.974], [3.583, 2.729, 27.538], [5.056, 6.192, 26.027], [2.462, 2.477, 23.511], [9.192, 7.932, 25.19], [1.528, 4.37, 23.741], [8.704, 4.236, 21.475], [2.825, 3.176, 20.467], [8.38, 4.211, 14.816], [2.476, 7.755, 27.284], [1.022, 3.322, 15.298], [0.688, 4.405, 25.844], [4.95, 2.659, 25.997], [7.41, 0.992, 27.176], [0.018, 6.402, 25.827], [0.904, 10.394, 18.714], [5.227, 2.339, 23.878], [1.486, 0.721, 23.2], [2.236, 4.408, 27.147], [3.037, 9.71, 27.732], [4.334, 4.905, 19.222], [8.492, 3.718, 25.29], [10.118, 2.603, 26.104], [9.188, 10.123, 21.911], [5.655, 8.141, 26.829], [6.504, 5.98, 27.525], [3.442, 4.312, 25.502], [5.97, 4.378, 25.62], [-0.098, 2.35, 19.318], [8.37, 9.514, 27.138], [0.782, 8.35, 26.374], [4.405, 9.935, 20.836], [7.402, 9.493, 22.582], [6.43, 0.632, 23.526], [8.818, 3.417, 23.336], [7.631, 7.614, 26.699], [9.542, 7.634, 14.164], [8.779, 2.662, 27.657], [2.584, 10.151, 16.221], [1.105, 2.738, 27.71], [1.206, 6.164, 27.588], [0.76, 0.746, 26.169], [3.287, 4.59, 22.57], [6.247, 7.753, 23.268], [1.149, 4.826, 18.682], [2.906, 0.812, 21.593], [9.867, 9.842, 25.576], [3.51, 7.782, 25.626], [9.856, 8.298, 21.755], [4.112, 2.546, 22.279], [5.794, 0.049, 27.915], [9.466, 4.175, 19.557], [4.711, 6.593, 23.894], [3.355, 4.444, 16.603], [6.09, 3.575, 16.488], [3.032, 7.681, 23.557], [1.715, 1.468, 19.906], [8.507, 5.786, 12.117], [7.542, 4.306, 27.023], [6.498, 6.848, 18.964], [6.073, 0.931, 25.611], [5.402, 0.866, 21.812], [2.283, 2.471, 17.962], [6.304, 2.745, 27.506], [8.934, 6.038, 27.035], [3.46, 0.933, 25.662], [3.661, 6.02, 27.546], [9.512, 6.373, 21.852], [2.335, 1.129, 27.308], [9.725, 9.498, 16.13], [9.874, 5.341, 23.652], [9.992, 5.872, 13.617], [5.681, 3.695, 21.567], [8.983, 9.971, 14.27], [8.148, 6.97, 16.709], [0.054, 4.304, 13.041], [7.432, 4.269, 19.234], [10.126, 1.035, 13.392], [4.178, 6.505, 15.6], [5.338, 2.32, 19.126], [10.171, 10.306, 23.672], [4.511, 8.56, 22.207], [4.886, 6.211, 21.243], [8.013, 1.083, 14.95], [9.4, 0.525, 18.151], [9.37, 4.185, 17.47], [7.772, 1.918, 17.746], [7.998, 3.0, 16.159], [8.443, 9.562, 12.281], [1.21, 7.694, 17.765], [1.641, 6.35, 24.303], [2.713, 9.255, 18.025], [3.575, 5.759, 12.552], [4.339, 3.16, 12.867], [7.066, 9.984, 17.176], [4.51, 1.357, 16.658], [4.418, 3.14, 17.818], [9.656, 6.134, 19.799], [5.814, 6.167, 16.2], [7.506, 6.593, 22.002], [0.879, 4.732, 21.657], [6.637, 8.405, 17.942], [0.207, 5.87, 15.985], [0.429, 0.821, 21.447], [10.053, 1.601, 16.746], [2.286, 6.915, 21.619], [1.816, 2.366, 12.381], [5.65, 9.408, 24.41], [2.692, 5.263, 20.722], [1.081, 3.939, 16.96], [2.292, 9.51, 23.65], [9.883, 7.247, 17.292], [6.274, 5.218, 20.477], [8.696, 0.2, 19.881], [8.118, 1.578, 22.873], [3.383, 0.373, 19.152], [8.898, 8.575, 18.474], [0.06, 2.679, 23.919]]}, "run_times": ["melt and quench of 2 cells with the learned potential PET-MAD, 64 runs (192 atoms): 3,184 to 7,906 s each on 4 vCPUs (AMD EPYC, Intel Xeon).", "r²SCAN relaxation, 128 runs (192 atoms): 1,016 to 10,690 s each on 16 vCPUs (AMD EPYC, Intel Xeon).", "HSE06 single point, 4 runs (192 atoms): 844 to 1,442 s each on 16 vCPUs (AMD EPYC)."]}